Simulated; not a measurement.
{"material": "A stack of WS₂, MoS₂ and WS₂, from the bottom, stacked as AbA BcB CaC", "series": ["A stack of WS₂, MoS₂ and WS₂, from the bottom: the stacking changes"], "method": "Plane-wave PAW DFT in VASP, with static nuclei and a dipole correction, for a free-standing stack. It's relaxed in r²SCAN+rVV10 at 380 eV and 12×12 k-points, and again in each of rev-vdW-DF2, optB86b-vdW and LDA, on that method's own lattice. The layers are strained to one lattice, at which their tensions cancel, so there is no moiré. HSE06-D3(BJ) gives single points on the r²SCAN+rVV10 structures, at 350 eV and 9×9 k-points. Levels are generalised Kohn–Sham ones, on the mesh and the lines of symmetry, or for HSE06 on its mesh and at the main method's edges and valleys. Spin–orbit coupling is left out unless it's named, and starts with spin were tried in r²SCAN+rVV10. Each layer's type of structure is assumed, and it may never have been made in that form. The stacking is chosen, and keeps its threefold symmetry. It needn't be the lowest. The FFT grids are set by hand, so that compared runs share them, and VASP warns wherever one is under its accurate size.", "definitions": "A stacking's letters are its planes' sites from the bottom, with capitals for the anions and a space between layers. Two layers are parallel if the sites run the same way from the first plane of each to its second. The binding energy is against the layers alone on the same lattice, per area of one interface, and a spacing is between the facing planes of atoms. The potential's step is the electrostatic potential in the vacuum above less that below, and so is positive where the dipole points up. An electron's vacuum level is that much higher below than above. The polarisation is the dipole per area, which is ε₀ times the step. The moved electrons are those that cross the middle of a gap as the layers are put together.", "known_errors": ["Against measurements, r²SCAN+rVV10's mean absolute error, as a share of their mean, is 16% for the steps of BN's and four dichalcogenides' parallel stacks of 2 to 6 layers (chiefly Wang et al., arXiv:2108.07659, and Cao et al., arXiv:2407.20303; 14 values, mostly too low; 18% in changes between like cases, with 13 of 16 the right way; mark met); 0.3% for hexagonal layers' lattice constants, against their bulk crystals' (11 values, mostly too high; 2.2% in changes between like cases, with 53 of 53 the right way; mark met); 1.6% for the distances between layers' middles, against their bulk crystals' (13 values, mostly too high; 3.4% in changes between like cases, with 67 of 67 the right way; mark met). The marks are our own, and were set beforehand.", "r²SCAN+rVV10's steps are 10% off measured ones in bilayers and 20% in thicker stacks, for BN and dichalcogenides. It puts MoS₂'s above those of WS₂, MoSe₂ and WSe₂, where the one study of all four puts it lowest.", "The LDA has no long-range dispersion. Its binding energies in an early sample of bilayers differ from r²SCAN+rVV10's by 34% (144 cases, mostly below, and 50% at worst).", "Band edges and gaps weren't checked against measurements. These methods' gaps, HSE06's included, are usually under a free layer's quasiparticle gap."], "layers": [{"layer": "WS₂", "structure": "trigonal prismatic (H)", "r²SCAN+rVV10": {"own_lattice_constant_A": 3.173, "strain_percent": -0.02, "size_of_its_own_step_V": 0.0}}, {"layer": "MoS₂", "structure": "trigonal prismatic (H)", "r²SCAN+rVV10": {"own_lattice_constant_A": 3.171, "strain_percent": 0.05, "size_of_its_own_step_V": 0.0}}], "each_layer_against_the_one_below": ["parallel", "parallel"], "lattice_constant_A": {"r²SCAN+rVV10": 3.173, "rev-vdW-DF2": 3.168, "optB86b-vdW": 3.166, "LDA": 3.127}, "binding_energy_meV_per_A2": {"r²SCAN+rVV10": 22.02, "LDA": 12.47}, "spacings_from_the_bottom_A": {"r²SCAN+rVV10": [3.116, 3.122], "rev-vdW-DF2": [3.03, 3.035], "optB86b-vdW": [3.052, 3.055], "LDA": [2.91, 2.919]}, "potential's_step_mV": {"r²SCAN+rVV10": -108.5, "rev-vdW-DF2": -124.5, "optB86b-vdW": -116.5, "LDA": -163.7, "HSE06-D3(BJ)": -98.4}, "methods_agree_on_its_sign": "yes", "polarisation_pC_per_m": {"r²SCAN+rVV10": -0.961, "rev-vdW-DF2": -1.102, "optB86b-vdW": -1.032, "LDA": -1.449, "HSE06-D3(BJ)": -0.871}, "electrons_moved_up_across_each_gap_1e12_per_cm2": {"r²SCAN+rVV10": [2.59, 0.77]}, "gap_eV": {"r²SCAN+rVV10": 1.118, "rev-vdW-DF2": 1.092, "rev-vdW-DF2 with spin–orbit coupling": 1.064, "optB86b-vdW": 1.12, "LDA": 1.026, "HSE06": 1.505}, "valence_and_conduction_edges_against_the_vacuum_above_eV": {"r²SCAN+rVV10": [-5.538, -4.42], "rev-vdW-DF2": [-5.557, -4.465], "rev-vdW-DF2 with spin–orbit coupling": [-5.552, -4.488], "optB86b-vdW": [-5.527, -4.407], "LDA": [-5.48, -4.455], "HSE06": [-5.767, -4.262]}, "their_places": {"r²SCAN+rVV10": ["Γ, with 17%, 49% and 34% on the layers from the bottom", "K, with 0%, 100% and 0% on the layers from the bottom"], "rev-vdW-DF2 with spin–orbit coupling": ["Γ, with 16%, 51% and 34% on the layers from the bottom", "0.53 of the way from Γ to K, with 29%, 58% and 12% on the layers from the bottom"], "HSE06": ["Γ, with 18%, 47% and 35% on the layers from the bottom", "K, with 0%, 100% and 0% on the layers from the bottom"]}, "r²SCAN+rVV10_structure": {"cell_A": [[2.7476, -1.5863, 0.0], [2.7476, 1.5863, 0.0], [0.0, 0.0, 30.0]], "fractional_positions": {"S": "0.0000 0.0000 0.2398; 0.0000 0.0000 0.3441; 0.3333 0.3333 0.4480; 0.3333 0.3333 0.5519; 0.6667 0.6667 0.6559; 0.6667 0.6667 0.7603", "W": "0.3333 0.3333 0.2920; 0.0000 0.0000 0.7081", "Mo": "0.6667 0.6667 0.4999"}}, "run_times": ["r²SCAN+rVV10 relaxation in VASP, 8 runs (3 atoms): 62 to 117 s each on 8 vCPUs (AMD EPYC, Intel Xeon).", "r²SCAN+rVV10 relaxation in VASP, 5 runs (3 to 9 atoms): 91 to 423 s each on 16 vCPUs (AMD EPYC).", "r²SCAN+rVV10 single point and bands in VASP (9 atoms): 252 s on 16 vCPUs (AMD EPYC).", "rev-vdW-DF2 relaxation in VASP, 11 runs (3 to 9 atoms): 29 to 212 s each on 8 vCPUs (AMD EPYC, Intel Xeon).", "rev-vdW-DF2 single point and bands in VASP (9 atoms): 88 s on 16 vCPUs (AMD EPYC).", "rev-vdW-DF2 single point and bands with spin–orbit coupling in VASP (9 atoms): 248 s on 32 vCPUs (Intel Xeon).", "optB86b-vdW relaxation in VASP, 11 runs (3 to 9 atoms): 37 to 136 s each on 8 vCPUs (AMD EPYC, Intel Xeon).", "optB86b-vdW single point and bands in VASP (9 atoms): 130 s on 16 vCPUs (AMD EPYC).", "LDA relaxation in VASP, 11 runs (3 to 9 atoms): 23 to 194 s each on 8 vCPUs (AMD EPYC, Intel Xeon).", "LDA single point and bands in VASP (9 atoms): 100 s on 16 vCPUs (AMD EPYC).", "r²SCAN+rVV10 single points with spin in VASP (9 atoms): 718 s on 16 vCPUs (AMD EPYC).", "r²SCAN+rVV10 single points of the layers, together and alone, in VASP (9 atoms): 239 s on 16 vCPUs (Intel Xeon).", "HSE06-D3(BJ) single point in VASP (9 atoms): 2,322 s on 32 vCPUs (Intel Xeon)."]}